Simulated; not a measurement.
{"formula": "MgF2", "space_group": "P4_2/mnm", "property": "a dopant's or impurity's charge states, levels and formation energy", "of": {"defect": "Sc on Mg's site"}, "series": ["Guests on Mg's site in MgF2 (P4_2/mnm)", "Sc on Mg's site in different crystals"], "results": {"r²SCAN": {"method": {"name": "r²SCAN supercell at one k-point, searched from several starting structures in PBEsol, corrected for its size, and set against HSE06's band edges, with the energies of the states that are stable or nearly so from a larger supercell of 192 atoms", "program": "VASP 6.6.1 for the supercells and the alignment of the band edges, and our DFT code for the host's permittivities, gap in HSE06 and competing phases, with our own scripts for the search, the relaxations and the size correction", "known_error": "As it's run here, 16 levels of single donors were 0.12 eV from measured ones on average, or 39% of their mean depth. It gave no value for 4 more, which may be the harder ones. The tests of the method as it's run here weren't blind: the calculation, and our rules for which values count, were refined after results on those cases had been seen, though nothing was fitted to them. With earlier builds and no larger supercell, a blind test missed our pass mark on 20 donors, whose depths were 0.15 eV from measured ones on average (75% of the mean depth). Formation energies were checked only for 8 interstitial 3d metals in Si, and were 0.43 eV (16%) from measured ones on average, and mostly too low.", "formation_energies": "They are VASP's, all lowered by 0.19 eV, which is our DFT code's difference from it on single points at a charge of +1, each with its own elements. That is because VASP's PAW files here are lighter."}, "values": {"host_band_gap_in_HSE06_eV": 9.47, "stable_charges": [1, 0], "transition_levels": [{"charges": "+1/0", "above_valence_band_eV": 7.69, "below_conduction_band_eV": 1.78}], "formation_energy_with_fermi_level_at_valence_band_top_eV": {"+1": -6.68, "0": 1.01, "-1": 11.35}, "formation_energy_with_fermi_level_in_mid_gap_eV": -1.95, "growth_for_these_energies": {"favours_the_defect": "most", "chemical_potentials_from_elements_at_0_K_eV": {"Sc": 0.0, "Mg": -0.15}, "in_equilibrium_with": ["elemental Sc", "solid ScF₃ from the Materials Project"]}, "unpaired_electrons": {"+1": 0, "0": 1}}, "bader_charges": {"method": "Bader's partition of r²SCAN's density in our DFT code, on VASP's structures and spins, in units of e. They are usually much smaller than formal charges.", "by_the_cell's_charge": {"+1": {"guest": 2.28, "atom_that_it_replaces": 1.8, "nearest_neighbours": [{"element": "F", "count": 6, "mean_charge": -0.83, "in_the_perfect_crystal": -0.9}]}, "0": {"guest": 1.7, "atom_that_it_replaces": 1.8, "nearest_neighbours": [{"element": "F", "count": 6, "mean_charge": -0.88, "in_the_perfect_crystal": -0.9}]}}}, "second_code": {"method": "Our DFT code repeated the stable states in r²SCAN as single points on VASP's structures and spins, with its own PAW files and its own energies of the elements. It then searched each for a lower electronic state, with the spin free and the atoms held. The structures, the band edges, any change in a larger supercell and any hydrogen-like estimate are taken from the first calculation, so those aren't checked.", "levels_above_valence_band": {"(+1/0)": {"VASP_eV": 7.69, "dft_eV": 7.76, "difference_as_percent_of_the_gap": 0.7}}, "formation_energy_from_the_elements_in_mid_gap": {"dft_eV": -1.8, "difference_as_percent": -11.6}, "search_by_charge": {"+1": "It found no state more than 0.05 eV lower.", "0": "It found no state more than 0.05 eV lower."}}, "g0w0": {"method": "Our DFT code ran G₀W₀ from r²SCAN, without spin–orbit coupling, on the host's own cell, with a k-mesh of 5×3×3, and on the defect's closed shells, with the supercell's 78 sites and one k-point. A closed shell's quasiparticle gives the level with the atoms held, and our own code corrects that for the cell's size, taking its charge as a point. VASP's energy of the relaxation that follows is added where an electron leaves, and subtracted where one arrives. A level that takes several electrons at once is the mean of its steps. These levels weren't converged in the cell's size or checked against measurements, and a d or f level can depend strongly on the functional from which G₀W₀ starts.", "host's_gap_eV": 12.54, "levels": {"(+1/0)": {"r²SCAN's_level_as_percent_of_HSE06's_gap": 81, "G₀W₀'s_level_above_its_valence_band_eV": 9.46, "as_percent_of_its_gap": 75, "steps": [{"from_charge": 1, "to_charge": 0, "G₀W₀'s_level_with_the_atoms_held_eV": 10.84, "r²SCAN's_relaxation_energy_eV": 1.33, "change_in_a_larger_supercell_eV": -0.05}]}}}}, "HSE06": {"method": {"name": "HSE06 supercell at one k-point, with the atoms relaxed from where r²SCAN left them after a search in PBEsol, and also from where the other hybrid did, and corrected for its size, with r²SCAN's changes of energy in a larger supercell of 192 atoms", "program": "Our DFT code, after the semilocal runs in VASP 6.6.1, with our own scripts for the search, the relaxations and the size correction", "known_error": "As it's run here, 19 levels of single donors were 0.10 eV from measured ones on average, or 32% of their mean depth. It gave no value for 1 more, which may be the harder ones. The tests of the method as it's run here weren't blind: the calculation, and our rules for which values count, were refined after results on those cases had been seen, though nothing was fitted to them. With an earlier build of VASP, no larger supercell and the atoms held, a blind test missed our pass mark on 20 donors, whose depths were 0.13 eV from measured ones on average (59% of the mean depth)."}, "values": {"host_band_gap_eV": 9.47, "stable_charges": [1, 0], "transition_levels": [{"charges": "+1/0", "above_valence_band_eV": 7.72, "below_conduction_band_eV": 1.74}], "capture_of_a_carrier": {"charge_before": 0, "captures": "hole", "zero_phonon_line_eV": 7.72, "relaxation_energy_eV": 1.71, "mean_phonon_energy_meV": 61, "huang_rhys_factor": 28.2, "classical_barrier_to_nonradiative_capture_eV": 5.28, "emission_peak_if_radiative_eV": 6.01, "emission_width_at_300_K_eV": 0.83}}}, "DD-RSH-CAM": {"method": {"name": "DD-RSH-CAM supercell at one k-point, with the atoms relaxed from where r²SCAN left them after a search in PBEsol, and corrected for its size, with r²SCAN's changes of energy in a larger supercell of 192 atoms", "program": "Our DFT code, after the semilocal runs in VASP 6.6.1, with our own scripts for the search, the relaxations and the size correction", "known_error": "As it's run here, 20 levels of single donors were 0.15 eV from measured ones on average, or 50% of their mean depth, and mostly too deep. The tests of the method as it's run here weren't blind: the calculation, and our rules for which values count, were refined after results on those cases had been seen, though nothing was fitted to them. With an earlier build of VASP, no larger supercell and the atoms held, a blind test missed our pass mark on 17 donors, whose depths were 0.19 eV from measured ones on average (79% of the mean depth)."}, "values": {"host_band_gap_eV": 14.21, "stable_charges": [1, 0, -1], "transition_levels": [{"charges": "+1/0", "above_valence_band_eV": 10.96, "below_conduction_band_eV": 3.25}, {"charges": "0/-1", "above_valence_band_eV": 14.17, "below_conduction_band_eV": 0.04}], "capture_of_a_carrier": {"charge_before": 0, "captures": "hole", "zero_phonon_line_eV": 10.96, "relaxation_energy_eV": 1.91, "mean_phonon_energy_meV": 61, "huang_rhys_factor": 31.4, "classical_barrier_to_nonradiative_capture_eV": 10.71, "emission_peak_if_radiative_eV": 9.05, "emission_width_at_300_K_eV": 0.88}}}}, "formation_energy_from_the_elements_in_mid_gap": {"about": "The guest comes from its element at 0 K, and any atom that it replaces returns to its own, so no compound limits their chemical potentials. The Fermi level is in the middle of HSE06's gap, and each method has its own lowest charge there. The elements have r²SCAN's structures and magnetic orders in each method, but for weak moments and moves worth under 0.05 eV, and any change that r²SCAN found in a larger supercell is added in each. Unless it's noted otherwise, the r²SCAN and rev-vdW-DF2 values are VASP's, shifted by our DFT code's difference from it on single points in r²SCAN. The HSE06 value comes from the same code and supercells as its levels, with no dispersion forces. The rev-vdW-DF2 value comes from single points in VASP on r²SCAN's structures and spins, at each charge within 0.5 eV of the lowest in r²SCAN. HSE06's and rev-vdW-DF2's formation energies haven't been checked against measurements. HSE06's value rests on elemental Sc, and a hybrid is poorly suited to a metal with partly filled d bands.", "r²SCAN": {"program": "VASP, shifted towards our DFT code", "charge": 1, "energy_eV": -1.8}, "HSE06": {"program": "our DFT code", "charge": 1, "energy_eV": -2.02, "by_charge_with_fermi_level_at_valence_band_top_eV": {"+1": -6.76, "0": 0.96}}, "rev-vdW-DF2": {"program": "VASP, shifted towards our DFT code", "charge": 1, "energy_eV": -1.62}, "agreement": {"on_the_sign": "they agree", "spread_eV": 0.4, "spread_as_percent_of_the_mean_size": 22}}, "explaining_quantities": {"about": "These are for the first supercell, and the charges that came out stable, except those whose energy is only an estimate. Each functional relaxes from the last one's structure, and stops once it's predicted to gain under 8 meV more (16 in r²SCAN, after its first step), so distances may be a few hundredths of an Å off its own minimum, or still the last one's. One k-point can split bonds that should be equal, by as much as 6% for a soft centre in a narrow gap, and so a splitting of that size doesn't show a real distortion. A guest's move off its site may be false too. Orbitals are Kohn–Sham ones at the supercell's one k-point, which misses the band edges, and count from that functional's own valence-band top with no correction for the cell's charge, so they aren't transition levels. The nearest atoms needn't all be bonded.", "host_band_edges_on_r²SCAN's_structure_with_the_mean_potentials_aligned": {"r²SCAN": {"valence_band_top_eV": 0.0, "conduction_band_bottom_eV": 8.05}, "HSE06": {"valence_band_top_eV": -1.13, "conduction_band_bottom_eV": 8.34}}, "host_static_permittivity_in_r²SCAN_principal_values": [4.6, 5.4, 5.4], "r²SCAN": {"moments_and_shares": "within VASP's atomic spheres", "nearest_atoms_of_the_replaced_atom_Å": {"F": [1.98, 1.98, 1.99, 1.99, 1.99, 1.99]}, "by_charge": {"+1": {"nearest_atoms_Å": {"F": [2.02, 2.03, 2.04, 2.04, 2.04, 2.04]}, "guest_off_its_site_Å": 0.0, "largest_move_of_a_host_atom_Å": 0.1, "the_cell's_moment_μB": 0, "highest_filled_orbital": {"eV": -0.18, "percent_on_the_guest": 0}, "lowest_empty_orbital": {"eV": 6.22, "percent_on_the_guest": 94}}, "0": {"nearest_atoms_Å": {"F": [2.09, 2.09, 2.19, 2.19, 2.19, 2.19]}, "guest_off_its_site_Å": 0.0, "largest_move_of_a_host_atom_Å": 0.22, "the_cell's_moment_μB": 1, "moment_on_the_guest_μB": 0.8, "highest_filled_orbital": {"eV": 7.45, "percent_on_the_guest": 94}, "lowest_empty_orbital": {"eV": 8.6, "percent_on_the_guest": 94}}}}, "HSE06": {"moments_and_shares": "Hirshfeld's and Voronoi's, in our DFT code", "nearest_atoms_of_the_replaced_atom_Å": {"F": [1.98, 1.98, 1.99, 1.99, 1.99, 1.99]}, "by_charge": {"+1": {"nearest_atoms_Å": {"F": [2.0, 2.01, 2.01, 2.01, 2.01, 2.02]}, "guest_off_its_site_Å": 0.0, "largest_move_of_a_host_atom_Å": 0.09, "the_cell's_moment_μB": 0, "highest_filled_orbital": {"eV": -0.18, "percent_on_the_guest": 0}, "lowest_empty_orbital": {"eV": 8.37, "percent_on_the_guest": 79}}, "0": {"nearest_atoms_Å": {"F": [2.08, 2.08, 2.16, 2.16, 2.16, 2.16]}, "guest_off_its_site_Å": 0.0, "largest_move_of_a_host_atom_Å": 0.18, "the_cell's_moment_μB": 1, "moment_on_the_guest_μB": 0.82, "highest_filled_orbital": {"eV": 8.04, "percent_on_the_guest": 79}, "lowest_empty_orbital": {"eV": 10.1, "percent_on_the_guest": 1}}}}, "DD-RSH-CAM": {"moments_and_shares": "Hirshfeld's and Voronoi's, in our DFT code", "nearest_atoms_of_the_replaced_atom_Å": {"F": [1.99, 1.99, 1.99, 1.99, 1.99, 1.99]}, "by_charge": {"+1": {"nearest_atoms_Å": {"F": [2.0, 2.01, 2.01, 2.01, 2.01, 2.01]}, "guest_off_its_site_Å": 0.0, "largest_move_of_a_host_atom_Å": 0.1, "the_cell's_moment_μB": 0, "highest_filled_orbital": {"eV": -0.18, "percent_on_the_guest": 0}, "lowest_empty_orbital": {"eV": 13.95, "percent_on_the_guest": 74}}, "0": {"nearest_atoms_Å": {"F": [2.09, 2.1, 2.16, 2.16, 2.16, 2.17]}, "guest_off_its_site_Å": 0.0, "largest_move_of_a_host_atom_Å": 0.19, "the_cell's_moment_μB": 1, "moment_on_the_guest_μB": 0.84, "highest_filled_orbital": {"eV": 8.94, "percent_on_the_guest": 82}, "lowest_empty_orbital": {"eV": 14.86, "percent_on_the_guest": 1}}, "-1": {"nearest_atoms_Å": {"F": [2.12, 2.14, 2.19, 2.2, 2.24, 2.25]}, "guest_off_its_site_Å": 0.21, "largest_move_of_a_host_atom_Å": 0.52, "the_cell's_moment_μB": 0, "moment_on_the_guest_μB": -0.56, "highest_filled_orbital": {"eV": 11.01, "percent_on_the_guest": 20}, "lowest_empty_orbital": {"eV": 14.79, "percent_on_the_guest": 4}}}}}, "structure": {"host": {"relaxed_in": "r²SCAN", "relaxed_by": "our DFT code", "cell": {"a": 4.619, "c": 3.045}, "sites": [["Mg", "2a", 0, 0, 0], ["F", "4f", 0.303, 0.303, 0]], "starting_structure": "a measured one from the Crystallography Open Database"}, "defect_in_r²SCAN": {"supercell_vectors_Å": [[9.239, 0.0, -3.045], [0.0, 4.619, -9.134], [4.619, 9.239, 0.0]], "the_16_nearest_atoms_from_the_guest_by_charge_Å": {"+1": [["F", 1.43, 1.43, 0.0], ["F", -1.43, -1.43, 0.0], ["F", 0.92, -0.92, -1.57], ["F", -0.92, 0.91, 1.57], ["F", -0.92, 0.91, -1.57], ["F", 0.92, -0.92, 1.57], ["Mg", 0.0, 0.0, -3.14], ["Mg", 0.0, -0.01, 3.14], ["F", -1.38, 3.17, 0.0], ["F", 1.38, -3.17, 0.0], ["F", -3.19, 1.38, 0.01], ["F", 3.19, -1.38, -0.01], ["F", 1.4, 1.39, 3.03], ["F", -1.4, -1.4, -3.02], ["F", 1.41, 1.39, -3.03], ["F", -1.41, -1.4, 3.03]], "0": [["F", -1.48, -1.48, 0.0], ["F", 1.49, 1.48, 0.0], ["F", 0.94, -0.94, 1.73], ["F", -0.94, 0.94, -1.73], ["F", -0.95, 0.94, 1.73], ["F", 0.95, -0.94, -1.73], ["Mg", 0.0, 0.0, 3.14], ["Mg", 0.0, 0.0, -3.14], ["F", 1.4, -3.19, -0.01], ["F", -1.4, 3.19, 0.0], ["F", -3.21, 1.39, 0.0], ["F", 3.21, -1.39, 0.0], ["Mg", 2.32, -2.31, 1.53], ["Mg", -2.32, 2.31, -1.54], ["Mg", -2.33, 2.31, 1.54], ["Mg", 2.33, -2.31, -1.54]]}}}, "notes": {"on all the methods": ["Charges from +1 to −1 were calculated, in a supercell of 78 atoms whose images lie 9.7 Å apart. There, at one mean-value k-point, away from Γ, VASP relaxed 19 defect structures with PBEsol, and then, with r²SCAN, the best at each charge that the defect held. A relaxation stops, often at its first step in the second functional, once it is predicted to gain under 4 meV more in the first or 8 meV in the second (16 after its first step), and that gain is counted. One that runs out of steps may have up to 50 meV left. The size correction (after Kumagai and Oba) uses a static permittivity of 4.6 to 5.4 by axis. Of the structures in PBEsol, 8 began from random distortions, at charges of +1 and 0. Where PBEsol left other forms near the best there, the lowest few were relaxed in r²SCAN too. That stage found no clearly lower state that is counted.", "Only the nearest neighbours are listed, so longer bonds may be left out.", "Every value leaves out spin–orbit coupling, which in r²SCAN hardly changes the host's gap.", "The host was relaxed with its symmetry kept. On a coarser k-mesh that both codes took, VASP's gap with the supercell's PAW files differs from our DFT code's in HSE06 by −0.035 eV (−0.4%), and in DD-RSH-CAM by −0.087 eV (−0.6%). The conduction-band bottom is set by our DFT code's gap, so depths below it from VASP's cells would change by as much against VASP's own.", "DD-RSH-CAM's share of exact exchange comes from the electronic permittivity in r²SCAN, and wasn't made self-consistent. Fitted to the screening in the random-phase approximation on r²SCAN's bands, its inverse range is 1.53 Å⁻¹.", "The search can still miss a lower structure. In 91 settled defects of a random sample, twelve further random starting structures at each charge that they held lowered the least energy at some Fermi level by over 0.1 eV in 11, in r²SCAN's first supercell. The median of those falls was 0.4 eV (17% of the gap), and the largest 1.9 eV. Counting unstable charges too, 27 of 424 states fell by over 0.1 eV. This record's values include no such further random structures.", "To scale any error here, 0.1 eV is 1.1% of this crystal's gap in HSE06. The tests and other runs of ours that the methods' notes cite mostly used earlier builds of the programs."], "on r²SCAN": ["Aligned by the mean electrostatic potential, HSE06's valence-band top lies 1.13 eV below r²SCAN's, and its conduction-band bottom 0.29 eV above r²SCAN's, whose gap is 8.05 eV with the supercell's settings. Unless it is said below, a deep level stays put while those edges move, so its depth changes by that edge's shift.", "With r²SCAN, VASP also relaxed the states that are stable or nearly so in a larger supercell, of 192 atoms whose images lie 13.1 Å apart, and corrected them likewise. That changed their energies by +0.03 eV at +1 and −0.02 eV at 0. The results include those changes, while the structures and the relaxation that follows a capture are the first cell's. Any other charge takes the change of the nearest one that was repeated. Counting from the valence-band top, the first cell alone gave (+1/0) at 7.73 eV.", "At a charge of +1, it has 6 F at 2.03 Å, where Mg had 6 F at 1.99 Å. At a charge of 0, with one unpaired electron and 95% of the atoms' spin on one Sc, it has 6 F at 2.09 to 2.19 Å, where Mg had 6 F at 1.99 Å.", "Of that relaxation, 0.69 eV is the correction for the cell's size, mostly for the ions' polarisation beyond it. The motion and its forces are only those within the cell. By the forces that set off that motion, the phonons' mean energy is 59 meV, and so the Huang–Rhys factor is 31. That makes the band 0.78 eV wide at half its height in the cold, and 0.86 eV at 300 K. The two states' parabolas cross 4.7 eV up, which is the classical barrier to capture without light. Any error in HSE06's gap passes into these energies. Stiff modes rule the phonons' mean energy, so the Huang–Rhys factor is a lower bound. The hole is taken from its band's edge, though by this method it first traps itself in this crystal, by 1.42 eV, which would lower the zero-phonon line by as much. In our tests of an earlier version of this method in GaN, emission peaks were 0.15 to 0.9 eV too low, or 4 to 26% of its gap.", "Where Sc has a partly filled d or f shell, its levels are less sure, since r²SCAN misplaces such a shell.", "F₂ is taken as no richer than at 1000 K and 1 bar, and all else is at 0 K. With the Fermi level less than 6.68 eV above the valence-band top its energy is below zero, so it would form until it had pushed the Fermi level back.", "HSE06 often makes so wide a gap too narrow, by a few tenths of an eV or, in the widest, by over 2 eV, so levels may lie further from one edge or both than is given, and one just inside the true gap may be missed. The edges' error also passes into the formation energies of charged states, and of those with a shallow or localised carrier.", "The chemical potentials rest on energies at 0 K in r²SCAN, by our DFT code, of the elements, the host and any competing phases, each relaxed within its symmetry and searched for lower magnetic states in small cells. Those phases were picked from lists of known and predicted crystals by earlier calculations and learned potentials' estimates, so one may have been missed. Unmeasured cells that seem to be only the host with a little of the guest weren't counted."], "on HSE06": ["Our DFT code then relaxed the perfect cell and four of the defect's structures in HSE06, on the same lattice. The perfect cell's atoms hardly moved. The valence-band top and the gap of 9.47 eV are HSE06's by our DFT code for the crystal's own cell, whose atoms were relaxed likewise, but on a k-mesh and with its symmetry kept. That hardly changed the gap.", "At each structure's end our DFT code searched for a lower electronic state, with the net spin free. The atoms were held in that search, so it can miss a state that is lower only once they have moved. For the states that count it found none more than 0.03 eV lower.", "At a charge of −1 the defect was also relaxed from the structure and spin that it has in DD-RSH-CAM, which gave the state that counts, whose gain on relaxing is from there.", "With r²SCAN, VASP also relaxed the states that are stable or nearly so in a larger supercell, of 192 atoms whose images lie 13.1 Å apart, and corrected them likewise. That changed their energies by +0.03 eV at +1 and −0.02 eV at 0. HSE06 wasn't run in that cell, and its energies at those charges are given the same changes. Any other charge takes the change of the nearest one that was repeated.", "As the Fermi level rises through the gap, the defect's charge goes from +1 to 0. (+1/0) lies 7.72 eV above the valence-band top and 1.74 eV below the conduction-band bottom. No negative state was found to be stable in the gap.", "At a charge of +1, it has 6 F at 2.01 Å, where Mg had 6 F at 1.99 Å. At a charge of 0, with one unpaired electron and 82% of the atoms' spin on one Sc, it has 6 F at 2.08 to 2.16 Å, where Mg had 6 F at 1.99 Å.", "The defect's own relaxation in HSE06 gained 0.03 eV at +1, 0.03 eV at 0 and 0.05 eV at −1.", "At a charge of 0 the defect can capture a hole from the valence-band top, which frees 7.72 eV. The atoms then move, by 1.7 amu^½ Å in mass-weighted distance, and give 1.71 eV to phonons, so the emission peaks at 6.01 eV. Of that relaxation, 0.68 eV is the correction for the cell's size, mostly for the ions' polarisation beyond it. The motion and its forces are only those within the cell. By the forces that set off that motion, the phonons' mean energy is 61 meV, and so the Huang–Rhys factor is 28. That makes the band 0.76 eV wide at half its height in the cold, and 0.83 eV at 300 K. The two states' parabolas cross 5.3 eV up, which is the classical barrier to capture without light. Any error in HSE06's gap passes into these energies. Stiff modes rule the phonons' mean energy, so the Huang–Rhys factor is a lower bound. This hybrid's light, as it's calculated here, wasn't checked against measurement.", "Where Sc has a partly filled d or f shell, its levels are less sure, since its starting structures and spins come from semilocal functionals, and a hybrid too can misplace such a shell.", "HSE06 often makes so wide a gap too narrow, by a few tenths of an eV or, in the widest, by over 2 eV, so levels may lie further from one edge or both than is given, and one just inside the true gap may be missed."], "on DD-RSH-CAM": ["Our DFT code then relaxed the perfect cell and three of the defect's structures in DD-RSH-CAM, on the same lattice. The perfect cell's atoms moved by up to 0.01 Å, which gained 0.03 eV, and the defect's structures were given the same moves beforehand. The valence-band top and the gap of 14.21 eV are DD-RSH-CAM's by our DFT code for the crystal's own cell, whose atoms were relaxed likewise, but on a k-mesh and with its symmetry kept. That widened the gap by 0.01 eV. DD-RSH-CAM's share of exact exchange falls from 100% at short range to 51% at long range, which is the inverse of the crystal's electronic permittivity, and is half way between at 0.3 Å.", "At each structure's end our DFT code searched for a lower electronic state, with the net spin free. The atoms were held in that search, so it can miss a state that is lower only once they have moved. At a charge of −1 the state that counts is that search's, with opposed moments and no net spin, and lies 0.26 eV below the state with no net spin from which the search began, which is part of its gain on relaxing.", "With r²SCAN, VASP also relaxed the states that are stable or nearly so in a larger supercell, of 192 atoms whose images lie 13.1 Å apart, and corrected them likewise. That changed their energies by +0.03 eV at +1 and −0.02 eV at 0. DD-RSH-CAM wasn't run in that cell, and its energies at those charges are given the same changes. Any other charge takes the change of the nearest one that was repeated.", "As the Fermi level rises through the gap, the defect's charge goes from +1 to 0, then −1. (+1/0) lies 10.96 eV above the valence-band top and 3.25 eV below the conduction-band bottom. (0/−1) lies 14.17 eV above the valence-band top and 0.04 eV below the conduction-band bottom.", "That puts (+1/0) 1.78 eV below HSE06's conduction-band bottom.", "At a charge of +1, it has 6 F at 2.01 Å, where Mg had 6 F at 1.99 Å. At a charge of 0, with one unpaired electron and 85% of the atoms' spin on one Sc, it has 6 F at 2.09 to 2.17 Å, where Mg had 6 F at 1.99 Å. At a charge of −1, it has 6 F at 2.12 to 2.25 Å, where Mg had 6 F at 1.99 Å.", "The defect's own relaxation in DD-RSH-CAM gained 0.04 eV at +1, 0.02 eV at 0 and 0.97 eV at −1.", "At a charge of 0 the defect can capture a hole from the valence-band top, which frees 10.96 eV. The atoms then move, by 1.8 amu^½ Å in mass-weighted distance, and give 1.91 eV to phonons, so the emission peaks at 9.05 eV. Of that relaxation, 0.71 eV is the correction for the cell's size, mostly for the ions' polarisation beyond it. The motion and its forces are only those within the cell. By the forces that set off that motion, the phonons' mean energy is 61 meV, and so the Huang–Rhys factor is 31. That makes the band 0.80 eV wide at half its height in the cold, and 0.88 eV at 300 K. The two states' parabolas cross 10.7 eV up, which is the classical barrier to capture without light. Any error in DD-RSH-CAM's gap passes into these energies. Stiff modes rule the phonons' mean energy, so the Huang–Rhys factor is a lower bound. This hybrid's light, as it's calculated here, wasn't checked against measurement.", "Where Sc has a partly filled d or f shell, its levels are less sure, since its starting structures and spins come from semilocal functionals, and a hybrid too can misplace such a shell.", "The level (0/−1) lies so near the conduction-band bottom that the charge −1 may not be stable. In our tests on seven alkali halides, DD-RSH-CAM's gap was within 0.45 eV of the measured one in five, and 0.8 and 1.3 eV too wide in the two fluorides. So this gap may be too wide, and levels may lie nearer one edge or both than is given."]}, "run_times": ["HSE06 single point, with a search for lower states, in our DFT code, 2 runs (78 atoms): 164 to 225 s each on 8 vCPUs (AMD EPYC).", "HSE06 relaxation, with a search for lower states, in our DFT code, 5 runs (78 atoms): 119 to 1,403 s each on 8 vCPUs (AMD EPYC, Intel Xeon).", "HSE06 band edges of the host in our DFT code (6 atoms): 5 s on 16 vCPUs (AMD EPYC).", "HSE06 relaxation of the host's own cell in our DFT code (6 atoms): 10 s on 8 vCPUs (AMD EPYC).", "HSE06 band edges of the host in our DFT code (6 atoms): 11 s on 8 vCPUs (AMD EPYC).", "DD-RSH-CAM single point, with a search for lower states, in our DFT code, 2 runs (78 atoms): 147 to 546 s each on 8 vCPUs (AMD EPYC).", "DD-RSH-CAM relaxation, with a search for lower states, in our DFT code, 4 runs (78 atoms): 270 to 6,141 s each on 8 vCPUs (AMD EPYC).", "DD-RSH-CAM band edges of the host in our DFT code (6 atoms): 10 s on 16 vCPUs (AMD EPYC).", "DD-RSH-CAM relaxation of the host's own cell in our DFT code (6 atoms): 80 s on 8 vCPUs (Intel Xeon).", "DD-RSH-CAM band edges of the host in our DFT code (6 atoms): 14 s on 8 vCPUs (AMD EPYC).", "HSE06 single point of a reference in our DFT code, 2 runs (2 atoms): 24 to 34 s each on 8 vCPUs (AMD EPYC).", "r²SCAN single point, with a search for lower states, in our DFT code, 3 runs (78 atoms): 30 to 63 s each on 8 vCPUs (AMD EPYC).", "r²SCAN single point of a reference in our DFT code, 2 runs (2 atoms): 4 to 15 s each on 8 vCPUs (AMD EPYC).", "G₀W₀ of the host in our DFT code (6 atoms): 6 s on 16 vCPUs (AMD EPYC).", "G₀W₀ of a doped supercell in our DFT code (78 atoms): 44 s on 16 vCPUs (AMD EPYC)."]}